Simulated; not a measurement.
{"formula": "RbNaSO4", "space_group": "P31c", "property": "effective masses", "method": {"name": "r²SCAN without spin–orbit coupling or phonons, as the bare bands' conductivity masses, averaged over each edge's carriers at 300 K", "program": "The DFT code and BoltzTraP2 26.3.1", "known_error": "We have no test on bands as narrow as its holes', whose masses depend strongly on the functional, and whose real carriers often hop as small polarons, while in our tests the electrons' masses of 12 semiconductors were 8% off HSE06's."}, "notes": ["A carrier's mass is the harmonic mean over directions.", "The distance to the next band is the least at one k-point, among the states within 0.1 eV of the edge.", "The remaining notes are on the crystal's structure and ground state.", "The gap in r²SCAN is typically 20 to 30% too narrow, by our tests."], "structure": {"cell": {"a": 5.479, "c": 9.184}, "sites": [["Rb", "2a", 0, 0, 0], ["Na", "2b", "1/3", "2/3", 0.2035], ["S", "2b", "1/3", "2/3", 0.8014], ["O", "2b", "1/3", "2/3", 0.963], ["O", "6c", 0.1012, 0.3924, 0.7486]], "relaxed_in": "r²SCAN", "starting_structure": "a calculated one, made by putting other elements into a structure from the Materials Project or the Crystallography Open Database and relaxing it with the learned potential PET-OMat"}, "values": {"electron_mass_mₑ": 0.58, "electron_masses_by_direction_mₑ": {"in the ab plane": 0.57, "along c": 0.61}, "electron_density_of_states_mass_mₑ": 0.57, "effective_density_of_conduction_states_at_300_K_per_cm3": 1.1e+19, "conduction_bottom_at": "Γ", "distance_to_the_next_conduction_band_eV": 1.26, "hole_mass_mₑ": 11, "hole_masses_by_direction_mₑ": {"in the ab plane": 20, "along c": 5.6}, "hole_density_of_states_mass_mₑ": 15, "effective_density_of_valence_states_at_300_K_per_cm3": 1.4e+21, "valence_top_at": "Γ", "distance_to_the_next_valence_band_eV": 0.0}, "ground_state": {"method": "r²SCAN", "program": "dft", "energy_above_hull_meV_per_atom": 24, "magnetic_order": "none"}, "notes_on_the_results": {"notes": ["Two bands meet at the valence top, to within 5 meV.", "The remaining notes are on the crystal's structure and ground state.", "Another structure of this formula, one from Alexandria in space group P2_1/m, lies 11 meV per atom below the crystal."]}, "run_times": {"this_property": ["r²SCAN single point with band energies (14 atoms, 48 k-points, bands at 40 k-points): 31 s on 4 vCPUs (Intel Xeon).", "r²SCAN single point with band energies, 4 runs (14 atoms, 48 k-points): from 6 s (bands at 75 k-points) to 56 s (bands at 320 k-points) on 16 vCPUs, summing to 93 s.", "BoltzTraP2, band interpolation and Boltzmann transport (14 atoms, 7 bands, 180 irreducible k-points): 5 s on 4 vCPUs (AMD EPYC).", "Together these used 27 vCPU-minutes."]}}